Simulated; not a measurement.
{"fragment": "H2O", "formula": "H2O", "face": "θ-CuAl₂(101)", "about": "Part of a network of reactions for the thermal atomic layer deposition of CuAl2 on itself. The slab was cut from the crystal at rev-vdW-DF2's lattice (a = 6.044, c = 4.870 Å), and is 6.3 Å thick, with its lowest 42% of atoms held and Al and Cu outermost. In rev-vdW-DF2 its surface energy is 20% above that of the lowest face that was tried, (001), at chemical potentials midway between those of the film's equilibria with its two neighbouring solids. In rev-vdW-DF2's tests of this slab with Cl, CO and an adatom, a finer k-mesh than the energies' moved an energy of adsorption by up to 0.03 eV (2.5%), a wider cell (where the site was the same) by 0.01 eV (1.1%), and more held layers by 0.11 eV (10.4%), where the percentages are of those energies' mean size. By rev-vdW-DF2's static energies this ending would take up more Al even at the film's Al-poor limit, so a lone fragment here binds to a face that would probably be partly covered. The film is taken to be this form of the crystal, though it may grow in another, or be amorphous.", "method": "Plane-wave PAW DFT. rev-vdW-DF2 made the structures and vibrations, from starts that learned potentials proposed, and r²SCAN+rVV10, optB88-vdW and RPBE are single points on those structures. optB88-vdW is close kin to rev-vdW-DF2, so their agreement shows little, and RPBE has no dispersion, so it binds large fragments too weakly. A star marks what is adsorbed. Each fragment is alone in its cell on a clean face, where a film that grows is crowded and rough. Energies are electronic, with no zero-point energy unless they say so. The slab is Al48Cu24, with its lowest 30 atoms held, in a cell of 1.41 nm² by 22.5 Å, with a dipole correction. Its k-mesh is 2×2 shifted for structures and 3×3 shifted for energies, which are extrapolated from a Gaussian smearing of 0.2 eV. Each energy had a search for lower electronic states. rev-vdW-DF2's also tested for a magnet, and the other methods have spin only where it found one. Free molecules and solids were relaxed in rev-vdW-DF2 too, in cells and meshes of their own, and each method has one cutoff for them and the slab. Atoms count as bonded within 1.22 times the sum of their covalent radii plus 0.1 Å, and hollows of different stacking aren't told apart. Wavenumbers are with the slab held still, so by the reduced mass the stretch of a bond to one of its atoms is too low, by up to about half where that atom is much the lighter.", "search": "The learned potential PET-MAD relaxed 32 starts, which were made by docking it at random sites. It then tried 16 changes to the lowest. Another learned potential relaxed 96 more starts. DFT relaxed 4 of the proposed structures.", "known_errors": ["Against 9 binding energies of H, O and small molecules on Ru, Rh and Ir, derived from measurements, the mean absolute error was 0.33 eV (29% of the mean size) in rev-vdW-DF2, 0.49 (43%) in r²SCAN+rVV10, 0.33 (29%) in optB88-vdW and 0.29 (25%) in RPBE. In rev-vdW-DF2, all of them were too strong. RPBE's error is mostly that of NH₃ and two alkanes, which it binds too weakly or not at all. In rev-vdW-DF2, 7 differences between them of over 0.2 eV (0.61 on average) were 25% off, and 100% had the right sign. So rev-vdW-DF2 missed our pass mark (0.2 eV and 25%, with differences under 50% off and 85% right in sign). Trends between faces are barely tested. No measured case had a halogen, a precursor or a large ligand, or was on Mo or a compound.", "A random 75 early fragments were searched again, about three times as hard and from another seed. In rev-vdW-DF2 that found a state over 0.1 eV lower (3% of a mean formation energy) in 6 of them, by at most 0.8 eV. The larger ones among them had had about 50 to 65 starts on PET-MAD, where later ones have 112."], "adsorption_energy_eV": {"reaction": "H2O(g) → H2O*", "rev-vdW-DF2": -0.56, "r²SCAN+rVV10": -0.66, "optB88-vdW": -0.54, "RPBE": -0.23, "range": "0.43 eV, 86% of their mean size (0.12 eV without RPBE)", "signs": "agree"}, "desorption": {"about": "Whole, by detailed balance with an ideal gas, assuming that every collision sticks with no barrier, on 15 sites a nm². It may react sooner. The adsorbate's atoms vibrate harmonically on a rigid slab, with imaginary modes and those under 50 cm⁻¹ raised to that, which understates the entropy of what is loosely bound.", "°C": [200, 300, 400], "rev-vdW-DF2_zero_point_change_on_adsorbing_eV": 0.06, "free_energy_of_adsorption_at_10_Pa_eV": {"rev-vdW-DF2": [0.55, 0.77, 0.99], "r²SCAN+rVV10": [0.44, 0.66, 0.88], "optB88-vdW": [0.56, 0.78, 1.0]}, "log10_rate_constant_per_s": {"rev-vdW-DF2": [10.1, 11.0, 11.6], "r²SCAN+rVV10": [9.0, 10.0, 10.8], "optB88-vdW": [10.3, 11.1, 11.7], "range": [1.3, 1.1, 0.9]}, "unbound_at_this_structure_or_too_weakly_bound_for_a_rate_in": ["RPBE"]}, "in_rev-vdW-DF2": {"bonded": "O to 1 Al", "bonds_to_the_slab_Å": {"O1–Al(s)": [2.04]}, "own_bonds_Å": {"O1–H2": 0.98, "O1–H3": 1.0}, "bader_charge_e": -0.15, "bader_charges_e": {"O1": -1.28, "H2": 0.57, "H3": 0.55}, "work_function_eV": {"clean": 4.6, "with_it": 4.34}, "largest_move_of_a_slab_atom_Å": 0.24, "wavenumbers_cm-1": "105 116 208 244 536 637 1524 3208 3524", "poses_and_their_eV_above_it_on_the_structures_mesh": [["O to 1 Al", 0.0], ["O to 1 Al", 0.09]], "structure_Å": "O1 0.00 0.00 1.62; H2 -0.38 0.85 1.95; H3 0.94 0.21 1.36; Al(s) -1.08 -0.68 0.03"}, "run_times": ["a search for a fragment's poses with the learned potential PET-MAD (75 atoms): 125 s on 16 vCPUs (AMD EPYC).", "relaxations with a learned potential, and not DFT (75 atoms): 12 s on one shared H100.", "rev-vdW-DF2 relaxation of a slab, 5 runs (72 to 75 atoms): 53 to 153 s each on 16 vCPUs (AMD EPYC, Intel Xeon).", "rev-vdW-DF2 single point on a slab, with a search for lower electronic states, 3 runs (72 to 75 atoms): 18 to 276 s each on 16 vCPUs (AMD EPYC, Intel Xeon).", "r²SCAN+rVV10 single point on a slab, with a search for lower electronic states, 2 runs (72 to 75 atoms): 152 to 277 s each on 16 vCPUs (Intel Xeon).", "optB88-vdW single point on a slab, with a search for lower electronic states, 2 runs (72 to 75 atoms): 28 to 54 s each on 16 vCPUs (AMD EPYC).", "RPBE single point on a slab, with a search for lower electronic states, 2 runs (72 to 75 atoms): 21 to 67 s each on 16 vCPUs (AMD EPYC, Intel Xeon).", "rev-vdW-DF2 force constants of an adsorbate by finite differences in the DFT code (75 atoms): 529 s on 16 vCPUs (Intel Xeon)."]}